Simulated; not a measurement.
{"formula": "Ba2CaB6O12", "space_group": "R-3c", "property": "surface energy and band edges", "of": {"face": "(1 0 -1 10)", "termination": "O, with O at 0.39 Å and O at 0.49 Å beneath it as cut"}, "method": {"name": "r²SCAN on a slab, with HSE06 for the band edges that are marked so", "program": "dft", "known_error": "In our tests on ten faces, ionisation energies were on average 0.4 eV off in HSE06 and 0.8 in r²SCAN, and up to 1.1 and 1.7 too low (MgO), and seven faces' affinities 0.3 and 0.4 eV off on average, and up to 0.9 and 1.2; the surface energy is untested."}, "notes": ["The band edges are the crystal's own, and leave out the face's states in the gap.", "The cut breaks 9.4 Ba–O (2.78 to 2.97 Å) and 2.3 Ca–O (2.37 Å) bonds per nm², for the two new faces together.", "The slab is bare and stoichiometric. A learned potential (PET-OMat) chose its cut and starting positions, from which r²SCAN relaxed it, with its middle held. A reconstruction may have been missed.", "The remaining notes are on the crystal's structure and ground state.", "The gap in r²SCAN is typically 20 to 30% too narrow, by our tests."], "structure": {"cell": {"a": 7.153, "c": 35.59}, "sites": [["Ba", "12c", 0, 0, 0.1462], ["Ca", "6a", 0, 0, 0.25], ["B", "36f", 0.0457, 0.2184, 0.4582], ["O", "36f", 0.0024, 0.2507, 0.7937], ["O", "36f", 0.0437, 0.2107, 0.5428]], "relaxed_in": "r²SCAN", "starting_structure": "a calculated one from the Materials Cloud three-dimensional crystals database, as copied in the data set Massive Atomic Diversity", "slab": {"atoms": 252, "thickness_A": 18.5, "surface_cell": {"a": 7.15, "b": 23.81, "gamma": 90.0}}}, "values": {"surface_energy_J_per_m2": 0.44, "ionisation_energy_eV": 6.78, "electron_affinity_eV": 1.14, "ionisation_energy_hse06_eV": 7.63, "electron_affinity_hse06_eV": 0.86, "gap_at_face_eV": 4.78, "filled_surface_states_above_valence_top_eV": 0.87, "tensile_surface_stress_averaged_over_directions_N_per_m": 0.1, "outer_atoms_move_out_from_slab_middle_A": {"O": -0.39}}, "ground_state": {"method": "r²SCAN", "program": "dft", "energy_above_hull_meV_per_atom": 0, "magnetic_order": "none"}, "run_times": {"this_property": ["The learned potential PET-OMat, first guess at the structure, which DFT may not use (42 atoms): 8 s on 4 vCPUs (Intel Xeon).", "The learned potential PET-OMat, screening and relaxations of candidate slabs, 4 runs: from 4.2 min (at most 128 atoms, 1 face) to 14 min (at most 128 atoms, 8 faces) on 16 vCPUs (AMD EPYC), summing to 37 min.", "r²SCAN relaxation in a fixed cell, 6 runs (cell with vacuum): from 15 s (42 atoms, 9 k-points, 6 steps) to 2.4 min (252 atoms, 3 k-points, 7 steps) on 16 vCPUs (AMD EPYC), summing to 7.6 min.", "r²SCAN single point, 7 runs (cell with vacuum): from 15 s (84 atoms, 9 k-points) to 97 s (252 atoms, 3 k-points) on 16 vCPUs (AMD EPYC), summing to 5.6 min.", "r²SCAN single point, 5 runs (42 atoms): from 15 s (3×3×3 k-mesh) to 31 s (30 k-points) on 4 vCPUs (AMD EPYC), summing to 1.8 min.", "r²SCAN single point with band energies, 3 runs (cell with vacuum): from 30 s (84 atoms, 9 k-points, bands at 8 k-points) to 5.6 min (252 atoms, 3 k-points, bands at 10 k-points) on 16 vCPUs (AMD EPYC), summing to 9.3 min.", "r²SCAN single point with band energies (42 atoms, 16 k-points, bands at 1 k-point): 14 s on 4 vCPUs (AMD EPYC).", "HSE06 single point with band energies (42 atoms, 16 k-points, bands at 1 k-point): 31 s on 16 vCPUs (AMD EPYC).", "HSE06 single point, 3 runs (cell with vacuum): from 20 s (42 atoms, 4 k-points) to 3.9 min (168 atoms, 2 k-points) on 16 vCPUs (AMD EPYC), summing to 6.1 min.", "Together these used 18 vCPU-hours.", "These runs were for 3 cuts of its faces together."]}}